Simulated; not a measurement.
{"formula": "Zr4InGaC2", "space_group": "P-6m2", "property": "electric field gradients and quadrupole couplings", "method": {"name": "r²SCAN", "program": "dft", "known_error": "In our tests on 74 crystals, 83 quadrupole couplings of various elements lay typically 10% from the measured ones, and within 25% four times in five, though small ones can be far off."}, "notes": ["The gradients are for atoms at rest. Vzz is the tensor's principal value of largest size. A coupling is the size of eQVzz/h, for the isotope's tabulated quadrupole moment Q (Stone, IAEA, INDC(NDS)-0833, 2021). A site's number counts its element's sites in the structure's order.", "Spin–orbit coupling is left out, which can move the gradients at and beside In. In our tests it moved some heavy elements' by next to nothing, and Bi's in Bi₂Se₃ by over half.", "At Zr1, Zr2, In and C, a coarser mesh of k-points may change the gradient by up to a quarter, or by 0.04 × 10²¹ V/m² where it is small."], "structure": {"cell": {"a": 3.348, "c": 14.592}, "sites": [["Zr", "2g", 0, 0, 0.3442], ["Zr", "2h", "1/3", "2/3", 0.1726], ["In", "1a", 0, 0, 0], ["Ga", "1d", "1/3", "2/3", 0.5], ["C", "2i", "2/3", "1/3", 0.2576]], "relaxed_in": "r²SCAN", "starting_structure": "a calculated one from the Open Quantum Materials Database"}, "values": {"sites": {"Zr1": {"Vzz_1e21_V_per_m2": 3.1, "asymmetry": 0.0, "isotope": "91Zr", "quadrupole_coupling_size_MHz": 13.2, "highest_NQR_line_MHz": 3.95}, "Zr2": {"Vzz_1e21_V_per_m2": 4.55, "asymmetry": 0.0, "isotope": "91Zr", "quadrupole_coupling_size_MHz": 19.3, "highest_NQR_line_MHz": 5.8}, "In": {"Vzz_1e21_V_per_m2": -26.8, "asymmetry": 0.0, "isotope": "115In", "quadrupole_coupling_size_MHz": 500, "highest_NQR_line_MHz": 83.3}, "Ga": {"Vzz_1e21_V_per_m2": -17.6, "asymmetry": 0.0, "Vzz_axis": "along c", "isotope": "69Ga", "quadrupole_coupling_size_MHz": 72.9, "highest_NQR_line_MHz": 36.4}, "C": {"Vzz_1e21_V_per_m2": 0.21, "asymmetry": 0.0}}}, "ground_state": {"method": "r²SCAN", "program": "dft", "energy_above_hull_meV_per_atom": 38, "magnetic_order": "none"}, "notes_on_the_results": {"notes": ["By Löwdin's projections, Ga's p orbital along the axis of Vzz holds 1.08 electrons, and the two across it 0.63 each on average. These counts move charge from anions to cations, so they compare only between sites with like neighbours, and to about 0.03 electron. In our tests such counts followed large changes of a gradient, but not always those of about 10%."]}, "run_times": {"this_property": ["r²SCAN single point with electric field gradients (8 atoms, 3,456 k-points): 15 s on 16 vCPUs (AMD EPYC).", "r²SCAN single point with electric field gradients (8 atoms, 1,805 k-points): 26 s on 4 vCPUs (AMD EPYC).", "r²SCAN single point (8 atoms, 900 k-points): 28 s on 4 vCPUs (AMD EPYC).", "Together these used 7.6 vCPU-minutes."]}}